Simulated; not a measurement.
{"formula": "UMoB4", "space_group": "Cmmm", "property": "orbital make-up of the electronic states", "method": {"name": "r²SCAN, with Löwdin's projections of the states", "program": "our DFT code", "known_error": "In our tests on 61 crystals, our DFT code and VASP agreed within 0.05 eV on a centre and 1 point on a share nine times in ten, but another choice of orbitals often changes a share by 10 to 60% of itself, and typically moves a centre by 0.1 eV, or by 0.3 for an early metal's d and 0.7 for a metal's p."}, "notes": ["Our DFT code projects the states on free atoms' orbitals, made orthogonal by Löwdin's method, and our own script averages over energy, so counts and shares are approximate.", "A shell's centre is the mean energy of the middle 80% of its filled states, over all its element's atoms, and its marks are the means around their 10% and 90% points. Its count includes its share of the bonds, so a formally empty shell has one too.", "Energies are from the Fermi level, and states are counted down to −12 eV, or −17 for U 6d, Mo 4d and B 2p. A shell may have gaps between its marks, so its centre is a mean and needn't be a level. Weight in a distant band can pull a mark far out, and the centre too.", "In reality the 5f states of U are much changed by spin–orbit coupling and by correlation, which are left out, so their figures are only a rough guide.", "Densities of states are of both spins, and are converged to about 5%, except beside narrow peaks and in dips. Those at the Fermi level are averaged over about 0.1 eV, so beside a steep edge they take in its tail.", "The rest of the states lies in shells that aren't named, such as most elements' outer s, or in no orbital, as between the atoms. Most metals' empty p shells aren't projected on, so their neighbours' counts and shares take in part of that weight.", "The d shell of U is wide enough to take in part of the neighbours' states, so its weight in the filled states and at the Fermi level can be too high.", "The remaining notes are on the crystal's structure and ground state.", "A partly filled 5f shell has several states in r²SCAN, and a calculation can end in one that is up to 0.1 eV per atom above the lowest, with another gap and another ranking of the magnetic orders. In our tests, r²SCAN's volumes for metals with moments on uranium ran from 4% too small to 7% too large.", "DFT can miss strong correlation in the 5f bands of uranium, so the real states at the Fermi level may be quite different.", "r²SCAN can give a metal moments that are too large, or that the real one lacks, and can choose the wrong order."], "caution": "The crystal's structure or ground state is in some doubt; see the notes after the results.", "values": {"filled_shells": {"U 6d": {"electrons_per_atom": 2.7, "centre_eV": -4.12, "lower_mark_eV": -9.9, "upper_mark_eV": -1.0}, "U 5f": {"electrons_per_atom": 2.8, "centre_eV": -1.12, "lower_mark_eV": -3.7, "upper_mark_eV": -0.2}, "Mo 4d": {"electrons_per_atom": 4.9, "centre_eV": -3.16, "lower_mark_eV": -7.7, "upper_mark_eV": -0.7}, "B 2p": {"electrons_per_atom": 2.3, "centre_eV": -4.49, "lower_mark_eV": -9.2, "upper_mark_eV": -1.8}}, "states_at_the_fermi_level_per_eV_per_atom": 0.44, "mean_states_per_eV_per_atom_in_ranges_from_the_fermi_level": {"−1.5 to 0 eV": 0.45, "−0.3 to 0 eV": 0.38, "0 to 0.3 eV": 0.55, "0 to 1.5 eV": 0.89}, "shares_at_the_fermi_level_percent": {"U 5f": 56, "Mo 4d": 24, "B 2p": 11, "U 6d": 7, "the rest": 2}, "states_at_the_fermi_level_per_eV_per_atom_of_its_element": {"U 6d": 0.19, "U 5f": 1.47, "Mo 4d": 0.64, "B 2p": 0.07}}, "structure": {"cell": {"a": 7.329, "b": 9.377, "c": 3.687}, "sites": [["U", "4i", 0, 0.1995, 0], ["Mo", "4g", 0.3207, 0, 0], ["B", "4h", 0.1218, 0, 0.5], ["B", "4j", 0, 0.4072, 0.5], ["B", "8q", 0.2246, 0.3416, 0.5]], "relaxed_in": "r²SCAN", "starting_structure": "a calculated one from the Materials Project"}, "ground_state": {"method": "r²SCAN", "program": "our DFT code", "energy_above_hull_meV_per_atom": 4, "magnetic_order": "antiferromagnetic"}, "notes_on_the_results": {"notes": ["Within 1.5 eV of the Fermi level the density of states, per eV and atom and averaged over about 0.1 eV, is highest (1.28) at +1.30 eV. Within 1.5 eV of the Fermi level it is lowest (0.34) at −1.30 eV.", "The remaining notes are on the crystal's structure and ground state.", "The ground state's moments on uranium are the spins alone, without the orbital moments that spin–orbit coupling brings. The real moments on uranium, and their order, may be quite different, and in many such metals they vanish."]}, "run_times": {"this_property": ["Our DFT code, r²SCAN single point with density of states (24 atoms, 6×6×6 k-mesh, 1,452-point k-mesh for the density of states, spin-polarised): 1.8 min on 16 vCPUs (AMD EPYC)."]}}